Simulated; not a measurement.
{"formula": "BaCaGeSe4", "space_group": "P2_1/m", "property": "electronic permittivity and Born charges", "method": {"name": "HSE06 perturbation theory, with the ions held, on the structure from r²SCAN+rVV10", "program": "dft", "known_error": "In our tests of HSE06 on 19 crystals without moments, the electronic permittivity was typically 2% from the measured one, and at worst 35% too low."}, "notes": ["The indices and the reflectance, at normal incidence, hold well below the gap and above the vibrations, and the polarisability is by Clausius and Mossotti's relation. A single permittivity is a mean over directions, and the single index and the reflectance follow from the mean electronic permittivity. The principal indices are listed lowest first, and the birefringence is their spread.", "Tensors have x along a and y in the plane of a and b, and a Born tensor is that of the atom at its site's listed position, with a row for each direction of the field. An element's sites are numbered in the structure's order.", "The remaining notes are on the crystal's structure and ground state.", "The gap in r²SCAN+rVV10 is typically 20 to 30% too narrow, by our tests."], "caution": "Some of these results are doubtful; see the notes after them.", "structure": {"cell": {"a": 6.888, "b": 7.008, "c": 8.628, "beta": 107.53}, "sites": [["Ba", "2e", 0.2515, 0.25, 0.0622], ["Ca", "2e", 0.2369, 0.25, 0.5585], ["Ge", "2e", 0.7802, 0.25, 0.6819], ["Se", "2e", 0.575, 0.25, 0.4137], ["Se", "2e", 0.5924, 0.25, 0.869], ["Se", "4f", 0.0062, 0.5088, 0.7316]], "relaxed_in": "r²SCAN+rVV10", "starting_structure": "a calculated one from the Alexandria database"}, "values": {"electronic_permittivity": 5.44, "refractive_index": 2.33, "principal_refractive_indices": [2.31, 2.329, 2.361], "birefringence": 0.051, "reflectance_below_the_gap": 0.16, "electronic_polarisability_Å3_per_formula_unit": 28.3, "electronic_permittivity_tensor": [[5.39, 0, -0.04], [0, 5.57, 0], [-0.04, 0, 5.37]], "born_charges_e": [{"site": "Ba", "mean": 2.93, "tensor": [[2.57, 0, 0.21], [0, 2.59, 0], [-0.12, 0, 3.63]]}, {"site": "Ca", "mean": 2.42, "tensor": [[2.82, 0, -0.33], [0, 2.4, 0], [0.02, 0, 2.05]]}, {"site": "Ge", "mean": 2.45, "tensor": [[2.49, 0, -0.07], [0, 2.27, 0], [0.01, 0, 2.6]]}, {"site": "Se1", "mean": -2.02, "tensor": [[-1.85, 0, -0.45], [0, -1.52, 0], [-0.59, 0, -2.69]]}, {"site": "Se2", "mean": -2.13, "tensor": [[-2.63, 0, 0.63], [0, -1.64, 0], [0.77, 0, -2.13]]}, {"site": "Se3", "mean": -1.83, "tensor": [[-1.7, 0.11, 0.01], [-0.09, -2.05, -0.02], [-0.04, 0.03, -1.73]]}]}, "ground_state": {"method": "r²SCAN+rVV10", "program": "dft", "energy_above_hull_meV_per_atom": 31, "magnetic_order": "none"}, "notes_on_the_results": {"notes": ["Those differ slightly, which adds to the error of any difference between the runs, and can by itself fail a check.", "The field's k-mesh was a little too coarse. So HSE06's response is corrected by two thirds of the change that r²SCAN shows from that mesh to a converged one, since HSE06's electronic permittivity changed by about that share in our tests. Uncorrected, the mean electronic permittivity is 5.34.", "The structure's stability wasn't tested in HSE06. In r²SCAN+rVV10 a vibration at Γ is imaginary, at 51i cm⁻¹."]}, "run_times": {"this_property": ["HSE06 single point (14 atoms, 18 k-points): 41 s on 16 vCPUs (Intel Xeon).", "HSE06 DFPT permittivity and Born charges with their ground state (14 atoms, 18 k-points): 16 min on 32 vCPUs (Intel Xeon).", "r²SCAN DFPT permittivity and Born charges with their ground state (14 atoms, 18 k-points): 2.2 min on 16 vCPUs (Intel Xeon).", "r²SCAN DFPT permittivity and Born charges with their ground state (14 atoms, 40 k-points, 108-point k-mesh for the density and further k-points of its own for the field's response): 2.4 min on 16 vCPUs (Intel Xeon).", "Together these used 9.8 vCPU-hours."]}}